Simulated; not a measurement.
{"formula": "Ni2RhPt", "space_group": "P4/mmm", "property": "magnetic ground state among collinear orders", "method": {"name": "r²SCAN", "program": "dft", "known_error": "On metals of V to Ni other than oxides and halides in our tests, it told rightly whether a magnet has a net moment or is an antiferromagnet in 82 of 96, made strong magnets' net moments 14% too large on average, and gave moments to 13 of 22 that have no magnetic order. Its competing phases and elements may have used any of our builds. Put on one zero, their energies agreed within 0.13 meV per atom in nine of ten, but about one magnetic run in fifty ended in another state."}, "notes": ["The moments are spins alone, and a site's is that within a sphere whose radius is about 0.4 of its atom's shortest bond.", "The values with spin–orbit coupling rest on a further run, with no atom moved and the spins started along c. All the others leave it out.", "Moments that are too large can reverse the polarisation's sign, as they do in iron.", "In our tests r²SCAN made most magnetic metals' net moments too large, a few by over half. A weak moment can be several times too large, and even a large one may not be real.", "The magnetic orders were compared without spin–orbit coupling, which is strong on Rh, and can change which is lowest."], "caution": "Some of these results are doubtful; see the notes after them.", "structure": {"cell": {"a": 3.783, "c": 3.571}, "sites": [["Ni", "2e", 0, 0.5, 0.5], ["Rh", "1a", 0, 0, 0], ["Pt", "1c", 0.5, 0.5, 0]], "relaxed_in": "r²SCAN", "starting_structure": "a calculated one from the Alexandria database"}, "values": {"magnetic_order": "ferromagnetic", "kind_of_order_is_decided_in_this_method": true, "net_moment_μB_per_formula_unit": 3.09, "magnetisation_T": 0.71, "site_moments_μB": {"Ni": 0.98, "Rh": 0.88, "Pt": 0.43}, "spin_polarisation_at_fermi_level_percent": -64, "with_spin_orbit": {"sizes_of_spin_moments_μB": {"Ni": 0.97, "Rh": 0.86, "Pt": 0.42}, "net_spin_moment_μB_per_formula_unit": 3.05}, "without_it_on_the_same_k_points": {"sizes_of_spin_moments_μB": {"Ni": 0.99, "Rh": 0.88, "Pt": 0.43}, "net_spin_moment_μB_per_formula_unit": 3.12}, "list_of_orders": [{"order": "parallel spins", "energy_meV_per_magnetic_atom": 0}, {"order": "spins opposed in all of the Ni–Ni pairs at 2.68 Å and all at 3.57 Å (no moment on Rh and no moment on Pt)", "energy_meV_per_magnetic_atom": 25}, {"order": "spins opposed in none of the Ni–Ni pairs at 2.68 Å and all at 3.57 Å (no moment on Rh and no moment on Pt)", "energy_meV_per_magnetic_atom": 41}]}, "ground_state": {"method": "r²SCAN", "program": "dft", "energy_above_hull_meV_per_atom": 25}, "notes_on_the_results": {"notes": ["By their coarse meshes of k-points, the list's energies can be several meV off.", "The polarisation is averaged over about 0.1 eV, and is negative since it favours the minority spin.", "This is the lowest state found from 14 collinear starts. The list's distances and energies, per Ni or Rh atom, are from rougher runs with fewer k-points, on the structure relaxed from parallel spins. With the two compared states relaxed and with the full k-points, the best other state lies 23 meV per Ni or Rh atom higher. The list leaves out further states, from +48 up."]}}